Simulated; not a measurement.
{"formula": "Pd4Cu3Sb", "space_group": "Pmma", "property": "electric field gradients and quadrupole couplings", "method": {"name": "r²SCAN", "program": "our DFT code", "known_error": "In our tests on 74 crystals, 83 quadrupole couplings of various elements lay typically 10% from the measured ones, and within 25% four times in five, though small ones can be far off."}, "notes": ["The gradients are for atoms at rest. Vzz is the tensor's principal value of largest size. A coupling is the size of eQVzz/h, for the isotope's tabulated quadrupole moment Q (Stone, IAEA, INDC(NDS)-0833, 2021). A site's number counts its element's sites in the structure's order.", "Spin–orbit coupling is left out, which can move the gradients at and beside Sb. In our tests it moved some heavy elements' by next to nothing, and Bi's in Bi₂Se₃ by over half."], "caution": "Some of these results are doubtful; see the notes after them.", "values": {"sites": {"Pd1": {"Vzz_1e21_V_per_m2": 5.64, "asymmetry": 0.31, "isotope": "105Pd", "quadrupole_coupling_size_MHz": 90.0, "highest_NQR_line_MHz": 26.5}, "Pd2": {"Vzz_1e21_V_per_m2": 2.81, "asymmetry": 0.31, "isotope": "105Pd", "quadrupole_coupling_size_MHz": 44.9, "highest_NQR_line_MHz": 13.2}, "Cu1": {"Vzz_1e21_V_per_m2": 3.37, "asymmetry": 0.53, "Vzz_axis": "along b (towards a neighbouring Sb)", "isotope": "63Cu", "quadrupole_coupling_size_MHz": 17.9, "highest_NQR_line_MHz": 9.36}, "Cu2": {"Vzz_1e21_V_per_m2": 0.4, "asymmetry": 0.34, "Vzz_axis": "along b (towards a neighbouring Cu)", "isotope": "63Cu", "quadrupole_coupling_size_MHz": 2.12, "highest_NQR_line_MHz": 1.08}, "Cu3": {"Vzz_1e21_V_per_m2": -1.05, "asymmetry": 0.6, "Vzz_axis": "along b (towards a neighbouring Cu)", "isotope": "63Cu", "quadrupole_coupling_size_MHz": 5.6, "highest_NQR_line_MHz": 2.96}, "Sb": {"Vzz_1e21_V_per_m2": -8.37, "asymmetry": 0.7, "isotope": "121Sb", "quadrupole_coupling_size_MHz": 110, "highest_NQR_line_MHz": 30.5}}}, "structure": {"cell": {"a": 8.936, "b": 5.654, "c": 4.546}, "sites": [["Pd", "4g", 0, 0.2438, 0], ["Pd", "4k", 0.25, 0.2458, 0.4037], ["Cu", "2c", 0, 0, 0.5], ["Cu", "2e", 0.25, 0, 0.9008], ["Cu", "2f", 0.25, 0.5, 0.9117], ["Sb", "2d", 0, 0.5, 0.5]], "relaxed_in": "r²SCAN", "starting_structure": "a calculated one from the Alexandria database"}, "ground_state": {"method": "r²SCAN", "program": "our DFT code", "energy_above_hull_meV_per_atom": 23, "magnetic_order": "none"}, "notes_on_the_results": {"notes": ["At Cu2, a coarser mesh of k-points changes the gradient by 18%.", "By Löwdin's projections, Cu1's d orbitals hold 9.78 electrons, and dxy + dx²−y² − (dxz + dyz)/2 − dz² is +0.03, with z along the axis of Vzz; Cu2's d orbitals hold 9.81 electrons, and dxy + dx²−y² − (dxz + dyz)/2 − dz² is −0.01, with z along the axis of Vzz; Cu3's d orbitals hold 9.81 electrons, and dxy + dx²−y² − (dxz + dyz)/2 − dz² is −0.01, with z along the axis of Vzz. These counts move charge from anions to cations, so they compare only between sites with like neighbours, and to about 0.03 electron. A positive imbalance makes Vzz more positive, but uneven p orbitals, which aren't counted, often outweigh it.", "The gradient at Pd1 and Pd2 is what is left of large parts that cancel. In our repeats of gradients over 0.3 × 10²¹ V/m² that passed our other checks, our DFT code's and VASP's sizes differed by over a quarter at 3 of 36 sites of Pd and 12 of 55 of Pt.", "At Pd1, Pd2 and Sb, a coarser mesh of k-points may change the gradient by up to a quarter, or by 0.04 × 10²¹ V/m² where it is small."]}, "run_times": {"this_property": ["Our DFT code, r²SCAN single point with electric field gradients, 2 runs (16 atoms): 31 s (384 k-points) and 42 s (800 k-points) on 16 vCPUs (AMD EPYC).", "Our DFT code, r²SCAN single point (16 atoms, 384 k-points): 31 s on 16 vCPUs (AMD EPYC).", "Together these used 28 vCPU-minutes."]}}